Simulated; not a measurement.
{"formula": "C12H11NO2S", "space_group": "P-1", "property": "band gap", "method": {"name": "HSE06, without phonons or spin–orbit coupling, but for the values that name the coupling", "program": "dft", "known_error": ""}, "notes": ["Coordinates of k are in the reciprocal axes of the conventional cell."], "structure": {"cell": {"a": 7.693, "b": 7.828, "c": 9.915, "alpha": 99.85, "beta": 96.85, "gamma": 106.06}, "sites": [["C", "2i", 0.0427, 0.3868, 0.3069], ["C", "2i", 0.0613, 0.6718, 0.8045], ["C", "2i", 0.169, 0.4495, 0.4327], ["C", "2i", 0.1864, 0.3282, 0.5192], ["C", "2i", 0.227, 0.0937, 0.6977], ["C", "2i", 0.2668, 0.5945, 1.0171], ["C", "2i", 0.2688, 0.7599, 0.3929], ["C", "2i", 0.2832, 0.6313, 0.4744], ["C", "2i", 0.3408, 0.2083, 0.1492], ["C", "2i", 0.3155, 0.3845, 0.6404], ["C", "2i", 0.4137, 0.6889, 0.5978], ["C", "2i", 0.4322, 0.5668, 0.6796], ["H", "2i", 0.0981, 0.1891, 0.4885], ["H", "2i", 0.0842, 0.089, 0.7017], ["H", "2i", 0.1501, 0.4928, 0.0373], ["H", "2i", 0.2567, 0.2055, 0.052], ["H", "2i", 0.253, 0.1553, 0.2206], ["H", "2i", 0.238, 0.022, 0.5959], ["H", "2i", 0.2772, 0.0316, 0.778], ["H", "2i", 0.3366, 0.5348, 0.9416], ["H", "2i", 0.3623, 0.6606, 0.1141], ["H", "2i", 0.4329, 0.1262, 0.1296], ["H", "2i", 0.4986, 0.1713, 0.3738], ["O", "2i", 0.3431, 0.2778, 0.7283], ["O", "2i", 0.4449, 0.3945, 0.2024], ["N", "2i", 0.2594, 0.8705, 0.3303], ["S", "2i", 0.1937, 0.7746, 0.9581]], "relaxed_in": "r²SCAN+rVV10", "starting_structure": "a measured one from the Crystallography Open Database"}, "values": {"band_gap_eV": 3.16, "gap_type": "indirect", "valence_top_at": "zone-boundary point k = (0.5, 0, −0.5)", "conduction_bottom_at": "zone-boundary point k = (0.5, −0.5, 0.5)", "least_direct_gap_eV": 3.23, "least_direct_gap_at": "zone-boundary point k = (0.5, −0.5, 0.5)", "band_gap_with_spin_orbit_eV": 3.16}, "ground_state": {"method": "r²SCAN+rVV10", "program": "dft", "energy_above_hull_meV_per_atom": 324, "band_gap_eV": 2.49, "magnetic_order": "none"}, "notes_on_the_results": {"notes": ["Spin–orbit coupling doesn't change the gap in r²SCAN on this structure, and so is taken not to change HSE06's.", "The remaining notes are on the crystal's structure and ground state.", "Its volume ends 7% smaller than in the measured structure from which it began. The calculation leaves out thermal and zero-point expansion."]}, "run_times": {"this_property": ["HSE06 single point with band energies (54 atoms, 18 k-points, bands at 7 k-points): 24 s on 32 vCPUs (AMD EPYC).", "r²SCAN single point, 2 runs (54 atoms): 9 s (18 k-points) and 18 s (80 k-points) on 16 vCPUs (AMD EPYC).", "r²SCAN single point with band energies, 3 runs (54 atoms, 18 k-points): from 10 s (bands at 15 k-points) to 20 s (bands at 86 k-points) on 16 vCPUs (AMD EPYC), summing to 46 s.", "r²SCAN+SOC single point with band energies (54 atoms, 18 k-points, with a search for the band edges over many further k-points): 24 s on 16 vCPUs (AMD EPYC).", "Together these used 39 vCPU-minutes.", "Of these, the runs added for a study of the band edges with spin–orbit coupling (methods run: r²SCAN, r²SCAN+SOC) used 26 vCPU-minutes.", "A calculation may also rest on runs that weren't added for it."]}}